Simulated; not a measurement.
{"formula": "Sr2Ni2Cu", "space_group": "Immm", "property": "plasma frequency and Fermi velocity", "method": {"name": "r²SCAN", "program": "The DFT code and BoltzTraP2 26.3.1", "known_error": "In our tests on 28 metals, its plasma frequencies missed the measured ones by 13% in the median and were mostly too high, most of all in the magnets Fe and FeSn, at 1.7 and 2.6 times the measured."}, "notes": ["BoltzTraP2 interpolated the bands from 903 irreducible k-points. The sums over the Fermi surface are at 300 K, without spin–orbit coupling. The plasma frequency is Drude's, unscreened. All electrons are taken to have one mean free path λ, which isn't calculated. Correlations that make electrons heavier are left out."], "caution": "The crystal's structure or ground state is in some doubt; see the notes after the results.", "structure": {"cell": {"a": 4.307, "b": 5.297, "c": 9.207}, "sites": [["Sr", "4i", 0, 0, 0.3102], ["Ni", "4g", 0, 0.2268, 0], ["Cu", "2b", 0, 0.5, 0.5]], "relaxed_in": "r²SCAN", "starting_structure": "a calculated one from the Alexandria database"}, "values": {"plasma_frequency_eV": 3.46, "rms_fermi_velocity_1e5_m_per_s": 4.92, "resistivity_times_mean_free_path_1e-16_ohm_m2": 20.9, "lowest_plasma_frequency_eV": 2.77, "highest_plasma_frequency_eV": 3.82, "resistivity_times_mean_free_path_along_best_axis_1e-16_ohm_m2": 17.3, "resistivity_times_mean_free_path_along_worst_axis_1e-16_ohm_m2": 30.2}, "ground_state": {"method": "r²SCAN", "program": "dft", "energy_above_hull_meV_per_atom": 92, "magnetic_order": "none"}, "notes_on_the_results": {"notes": ["The plasma frequency is 3.82 eV along b, 3.67 along a and 2.77 along c, with a root mean square of 3.46. On their own k-mesh, these sums have 0.40 states per eV and atom at the Fermi level.", "The resistivity times λ is 17.3 × 10⁻¹⁶ Ω m² along a, 18.9 along b and 30.2 along c, with a harmonic mean of 20.9.", "The remaining notes are on the crystal's structure and ground state.", "Another structure of this formula, one from Alexandria in space group R-3m, lies 63 meV per atom below the crystal."]}, "run_times": {"this_property": ["r²SCAN single point with band energies, 4 runs (5 atoms, 480 k-points): from 16 s to 54 s (both of those: bands at 320 k-points) on 4 vCPUs, summing to 2.0 min.", "r²SCAN single point with band energies (5 atoms, 480 k-points, bands at 903 k-points): 13 s on 16 vCPUs (Intel Xeon).", "BoltzTraP2, band interpolation and Boltzmann transport, 3 runs (5 atoms, 3 bands): from 3 s (130 irreducible k-points) to 4 s (903 irreducible k-points) on 4 vCPUs (AMD EPYC), summing to 11 s.", "Together these used 12 vCPU-minutes."]}}